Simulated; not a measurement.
{"formula": "RbAgPuCl5", "space_group": "C2/c", "property": "effective masses", "method": {"name": "r²SCAN+rVV10 without spin–orbit coupling or phonons, as the bare bands' conductivity masses, averaged over each edge's carriers at 300 K", "program": "The DFT code and BoltzTraP2 26.3.1"}, "notes": ["A carrier's mass is the harmonic mean over directions.", "The distance to the next band is the least at one k-point, among the states within 0.1 eV of the edge.", "A density-of-states mass is that of one band with both spins which would hold as many carriers.", "The moments are held in their order, which a real crystal may have lost at 300 K. Another order, even of nearly the same energy, can halve or double a heavy mass.", "Values are capped at 50 mₑ. A heavier mass is only rough, and the interpolation's noise can make it far too light.", "In reality an actinide's 5f bands are much changed by spin–orbit coupling and by correlation, which are left out, so the figures for any edge that is made of them are only a rough guide.", "Coordinates of k are in the reciprocal axes of the conventional cell.", "The remaining notes are on the crystal's structure and ground state.", "A partly filled 5f shell has several states in r²SCAN, and a calculation can end in one that is up to 0.1 eV per atom above the lowest, with another gap and another ranking of the magnetic orders.", "r²SCAN puts the filled 5f levels of plutonium too high and the empty ones too low, so the real gap may be much wider than r²SCAN's, as it was by 1.5 to 2 eV in our tests of three dioxides.", "With spin–orbit coupling a gap in r²SCAN+rVV10 is usually too narrow, so it needn't be nearer the real one than the gap without.", "r²SCAN+rVV10 can choose the wrong magnetic order, or give one to a crystal that really has none."], "caution": "Some of these results are doubtful; see the notes after them.", "values": {"electron_mass_mₑ": 22, "electron_masses_by_direction_mₑ": {"along c": 8.6, "along b": "over 50", "normal to the bc plane": "over 50"}, "electron_density_of_states_mass_mₑ": 13, "effective_density_of_conduction_states_at_300_K_per_cm3": 1.2e+21, "conduction_bottom_at": "zone-boundary point k = (0.5, 0.5, 0)", "distance_to_the_next_conduction_band_of_its_spin_eV": 0.0, "distance_to_the_conduction_bottom_of_the_other_spin_eV": 1.6, "hole_mass_mₑ": "over 50", "hole_masses_by_direction_mₑ": {"along c": "over 50", "normal to the bc plane": "over 50", "along b": "over 50"}, "hole_density_of_states_mass_mₑ": 24, "effective_density_of_valence_states_at_300_K_per_cm3": 2.9e+21, "valence_top_at": "zone-boundary point k = (0, 1, 0)", "distance_to_the_next_valence_band_of_its_spin_eV": 0.0, "distance_to_the_valence_top_of_the_other_spin_eV": 1.37}, "structure": {"cell": {"a": 8.584, "b": 12.226, "c": 9.902, "beta": 108.27}, "sites": [["Rb", "4e", 0, 0.3604, 0.25], ["Ag", "4e", 0, 0.6727, 0.25], ["Pu", "4a", 0, 0, 0], ["Cl", "4e", 0, 0.0949, 0.25], ["Cl", "8f", 0.1194, 0.1976, 0.6036], ["Cl", "8f", 0.1862, 0.4354, 0.9636]], "relaxed_in": "r²SCAN+rVV10", "starting_structure": "a calculated one from the Alexandria database"}, "ground_state": {"method": "r²SCAN+rVV10", "program": "dft", "energy_above_hull_meV_per_atom": 76, "magnetic_order": "ferromagnetic", "kind_of_order_is_decided_in_this_method": false}, "notes_on_the_results": {"notes": ["Electrons, whose edge lies at the zone-boundary point k = (0.5, 0.5, 0): 8.64 mₑ along c, 89 along b and 130 normal to the bc plane, with a harmonic mean of 22.3. Their density-of-states mass, that of one band with both spins which would hold as many carriers as all their valleys do, is 13.3 mₑ. At the edge's own wavevector, the next band of its spin lies 0.05 eV higher. Among the states within 0.1 eV of the edge, that vertical distance falls to zero. The other spin's edge lies about 1.60 eV higher.", "The valence band comes within 0.02 eV of its top at the zone-boundary point k = (0.5, 0.5, 0) too.", "Holes, whose edge lies at the zone-boundary point k = (0, 1, 0): 300 mₑ along c, 15000 normal to the bc plane and 17000 along b, with a harmonic mean of 870. Their band comes within 0.02 eV of that edge at the zone-boundary point k = (0.5, 0.5, 0), where the gap counts as direct. Their density-of-states mass, that of one band with both spins which would hold as many carriers as all their valleys do, is 23.7 mₑ. At the edge's own wavevector, the next band of its spin lies 0.02 eV lower. Among the states within 0.1 eV of the edge, that vertical distance falls to zero. The other spin's edge lies about 1.37 eV lower.", "The gap of these bands, 1.05 eV, is well under HSE06's, 3.50, so their edges may be other states than the real ones, or have other shapes.", "The remaining notes are on the crystal's structure and ground state.", "The ground state's moments on plutonium are the spins alone, without the orbital moments that spin–orbit coupling brings. The real moments on plutonium, and their order, may be quite different, or they may vanish.", "The magnetic order is undecided, since the lowest states are too close to rank with confidence."], "on_the_method": {"known_error": "We have no test on magnets or on bands as narrow as its electrons' and holes', whose masses depend strongly on the functional, and whose real carriers often hop as small polarons."}}, "run_times": {"this_property": ["r²SCAN+rVV10 single point with band energies, 6 runs (16 atoms, 96 k-points, spin-polarised): from 2.2 min (bands at 1 k-point) to 4.7 min (bands at 130 k-points) on 16 vCPUs (Intel Xeon), summing to 21 min.", "BoltzTraP2, band interpolation and Boltzmann transport (16 atoms, 10 bands, 233 irreducible k-points): 4 s on 4 vCPUs (AMD EPYC).", "Together these used 5.7 vCPU-hours."]}}